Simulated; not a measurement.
{"formula": "Cs2Hg3I8", "space_group": "Cm", "property": "relaxed structure and ground state", "method": {"name": "BEEF-vdW", "program": "VASP 6.6.1", "in_general": "The crystal is relaxed with density functional theory in VASP, a plane-wave PAW code, using BEEF-vdW, a nonlocal van der Waals functional that was trained on molecules, solids and surfaces, with spin. DFT starts from a learned potential's guess (PET-MAD or PET-OMat) where that lies near the starting structure, and from the starting structure too where the guess goes far. A few collinear magnetic orders are tried wherever a moment survives, and the relaxation keeps the starting symmetry unless such an order lowers it. All this is at 0 K, for perfectly ordered crystals, without zero-point energy, spin–orbit coupling or a Hubbard U. VASP gives the energies, forces and stresses, and our own optimiser moves the atoms and the cell, with the stress corrected for the finite cutoff.", "caveats": ["Spin–orbit coupling, which is left out, may narrow this gap. In our tests on 207 iodides, pooled over methods from PBE and r²SCAN to hybrids and G₀W₀, it took 0.2 eV off the gap in the median, and up to 0.5."]}, "values": {"volume_Å3_per_atom": 52.94, "density_g_per_cm3": 4.54, "formation_energy_eV_per_atom": -0.696, "band_gap_eV": 1.74, "least_direct_gap_eV": 1.74, "magnetic_order": "none"}, "structure": {"cell": {"a": 7.737, "b": 23.114, "c": 8.218, "beta": 110.5}, "sites": [["Cs", "4b", 0, 0.1357, 0], ["Hg", "2a", 0.172, 0, 0.5207], ["Hg", "4b", 0.3563, 0.1911, 0.6296], ["I", "2a", 0.2611, 0, 0.8764], ["I", "2a", 0.8535, 0, 0.2319], ["I", "4b", 0.0029, 0.3093, 0.9937], ["I", "4b", 0.4458, 0.3038, 0.4991], ["I", "4b", 0.436, 0.0941, 0.4519]], "relaxed_in": "BEEF-vdW", "starting_structure": "a calculated one from the Materials Project", "before_relaxation": {"space_group": "Cm", "cell": {"a": 7.494, "b": 22.362, "c": 7.89, "beta": 109.2}, "sites": [["Cs", "4b", 0, 0.1328, 0], ["Hg", "2a", 0.2146, 0, 0.5385], ["Hg", "4b", 0.3611, 0.1924, 0.6295], ["I", "2a", 0.3013, 0, 0.9017], ["I", "2a", 0.8767, 0, 0.2675], ["I", "4b", 0.0023, 0.3075, 0.9974], ["I", "4b", 0.451, 0.306, 0.4931], ["I", "4b", 0.4538, 0.0957, 0.4472]]}}, "notes_on_the_results": {"notes": ["Relaxed Cs₂Hg₃I₈: space group Cm, 13 atoms in the primitive cell, 52.94 Å³ per atom, 4.54 g/cm³", "Neighbours: Cs has 8 I at 4.01 to 4.49 Å [1 more I at 5.15 Å]. Hg1 has 4 I (2 at 2.76 and 2 at 3.17 Å, the nearest two 137° apart) [HgI₄, with angles of 87, 105, 106 and 137°]. Hg2 has 4 I at 2.80 to 2.99 Å [HgI₄ tetrahedron, angles 101 to 118°]. I1 and I2 have 1 Hg at 2.76 Å and 2 Cs at 4.03 to 4.05 Å. I3 has 1 Hg at 2.80 Å and 3 Cs (1 at 4.01, 1 at 4.03 and 1 at 4.11 Å). I4 has 2 Hg at 2.98 and 2.99 Å (105° apart) and 2 Cs at 4.23 and 4.49 Å. I5 has 2 Hg at 2.86 and 3.17 Å (100° apart) and 1 Cs at 4.16 Å.", "Formation energy: −0.696 eV per atom, from bcc Cs (space group Im-3m), fcc Hg (space group Fm-3m, not its usual form; BEEF-vdW hardly binds mercury, so this is a much expanded insulator, and not the metal) and solid I₂ (space group Cmce).", "Magnetism: no moments survive from a start with parallel spins.", "Band gap (BEEF-vdW): 1.74 eV, direct, at Γ. Spin–orbit coupling, which is left out, may narrow this gap. In our tests on 207 iodides, pooled over methods from PBE and r²SCAN to hybrids and G₀W₀, it took 0.2 eV off the gap in the median, and up to 0.5."]}, "run_times": {"this_calculation": ["VASP, BEEF-vdW single point (13 atoms, 12 k-points, spin-polarised, light settings): 2.0 min on 16 vCPUs (AMD EPYC).", "The learned potential PET-OMat, finite-difference Hessian to precondition DFT's relaxation, 2 runs (13 atoms): 10 s each on 4 vCPUs (AMD EPYC).", "VASP, BEEF-vdW relaxation, 2 runs (13 atoms): 9.0 min (12 k-points, 6 steps) and 9.4 min (40 k-points, 3 steps) on 16 vCPUs (AMD EPYC).", "VASP, BEEF-vdW single point with band energies (13 atoms, 15 k-points, bands at 52 k-points): 4.7 min on 16 vCPUs (Intel Xeon).", "Together these used 6.7 vCPU-hours."]}}